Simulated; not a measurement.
{"formula": "C40H24F4N2O8Rh2", "space_group": "P-1", "property": "band gap under pressure", "method": {"name": "r²SCAN+rVV10, from cells of slightly less and more volume with the shape and atoms relaxed, at 0 K", "program": "dft", "known_error": "In our tests of r²SCAN on nine mostly stiff crystals without moments, the gap's dE/d ln V was on average 1.0 eV from the measured one and its dE/dP 7 meV per GPa, though a soft crystal's error per GPa can be many times that."}, "notes": ["Its molecules, chains or layers are only weakly bound to one another, so the modulus, and any slope per GPa, is rough."], "caution": "Some of these results are doubtful; see the notes after them.", "values": {"gap_slope_with_pressure_meV_per_GPa": -5.2, "gap_slope_with_log_volume_eV": 0.05, "least_direct_gap_slope_with_log_volume_eV": 0.05, "hydrostatic_bulk_modulus_GPa": 9.7}, "structure": {"cell": {"a": 9.747, "b": 10.83, "c": 11.181, "alpha": 66.22, "beta": 66.35, "gamma": 65.05}, "sites": [["N", "2i", 0.1508, 0.4694, 0.0141], ["H", "2i", 0.0143, 0.8496, 0.1302], ["H", "2i", 0.0999, 0.4497, 0.5734], ["H", "2i", 0.1458, 0.9165, 0.8149], ["H", "2i", 0.1405, 0.4847, 0.2446], ["H", "2i", 0.2483, 0.0736, 0.6635], ["H", "2i", 0.276, 0.1501, 0.1417], ["H", "2i", 0.2606, 0.2276, 0.4252], ["H", "2i", 0.2964, 0.7456, 0.6154], ["H", "2i", 0.3631, 0.3826, 0.6041], ["H", "2i", 0.3058, 0.9053, 0.3775], ["H", "2i", 0.3856, 0.3854, 0.814], ["H", "2i", 0.4357, 0.9198, 0.0835], ["Rh", "2i", 0.3818, 0.4826, 0.0085], ["C", "2i", 0.0189, 0.9574, 0.8341], ["C", "2i", 0.0171, 0.5095, 0.1105], ["C", "2i", 0.0257, 0.5136, 0.2325], ["C", "2i", 0.0585, 0.1221, 0.1697], ["C", "2i", 0.0703, 0.9153, 0.1338], ["C", "2i", 0.1082, 0.4504, 0.667], ["C", "2i", 0.1357, 0.4573, 0.9048], ["C", "2i", 0.2209, 0.0829, 0.1392], ["C", "2i", 0.2581, 0.4127, 0.6841], ["C", "2i", 0.2343, 0.8711, 0.1042], ["C", "2i", 0.2716, 0.4146, 0.8002], ["C", "2i", 0.3085, 0.9556, 0.1065], ["C", "2i", 0.3473, 0.113, 0.6011], ["C", "2i", 0.33, 0.7357, 0.0687], ["C", "2i", 0.3544, 0.1991, 0.4692], ["C", "2i", 0.3948, 0.7865, 0.5539], ["C", "2i", 0.3994, 0.8745, 0.4224], ["C", "2i", 0.4713, 0.077, 0.6522], ["C", "2i", 0.4828, 0.25, 0.391], ["C", "2i", 0.4886, 0.3416, 0.2499], ["O", "2i", 0.257, 0.6659, 0.063], ["O", "2i", 0.3794, 0.3617, 0.2032], ["O", "2i", 0.3984, 0.6065, 0.8135], ["O", "2i", 0.4781, 0.6992, 0.0467], ["F", "2i", 0.0292, 0.7573, 0.7943], ["F", "2i", 0.465, 0.9911, 0.7797]], "relaxed_in": "r²SCAN+rVV10", "starting_structure": "a measured one from the Crystallography Open Database"}, "ground_state": {"method": "r²SCAN+rVV10", "program": "dft", "energy_above_hull_meV_per_atom": 264, "band_gap_eV": 1.04, "magnetic_order": "none"}, "notes_on_the_results": {"notes": ["With 2% less and more volume (steps of 0.02 in ln V), and the shape and atoms relaxed, the pressure changes by +0.21 and −0.17 GPa, which is a bulk modulus of 9.7 GPa. Each 1% of volume changes a by 0.18%, b by 0.31% and c by 0.51%, and the angles too.", "The r²SCAN+rVV10 gap changes by −1 meV when squeezed and by +1 meV when stretched, so dE/d ln V is 0.05 eV and dE/dP is −5.2 meV per GPa.", "The gap stays direct, so the least direct gap has nearly the same slope.", "A slope of under 1 eV in the volume is within the method's error, so even its sign is unsure.", "The remaining notes are on the crystal's structure and ground state.", "In our tests on compounds of Rh, Ir, Pd, Pt or Au with oxygen or a halogen, so narrow a gap in r²SCAN+rVV10 was typically 45 to 65% narrower than HSE06's, which may itself be too wide."]}, "run_times": {"this_property": ["r²SCAN+rVV10 relaxation in a fixed cell, 11 runs (80 atoms, 48 k-points): from 64 s (5 steps) to 2.3 min (8 steps) on 16 vCPUs, summing to 20 min.", "r²SCAN+rVV10 single point with band energies, 3 runs (80 atoms, 12 k-points, bands at 71 k-points): 39 to 63 s each on 16 vCPUs, summing to 2.4 min.", "Together these used 5.9 vCPU-hours."]}}